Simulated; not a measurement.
{"formula": "Ti12GaSn3", "space_group": "Pmmm", "property": "Bader charges", "method": {"name": "r²SCAN, with Bader's analysis of the density", "program": "our DFT code", "known_error": "In our tests on over 100 crystals, our DFT code's and VASP's mean charges of an element differed by 0.01 e in the median, and by about 0.3 e at most, in perchlorates, where our DFT code's match a calculation with all the electrons."}, "notes": ["Sites are numbered by element in the order of the structure's list, and are given only where an element's atoms differ by 0.05 e or more.", "A range is over the atoms of one site, which the magnetic order or its distortion makes unlike.", "A Bader charge is not an oxidation state: in a salt it's usually smaller, and in an alloy it also counts how the atoms share the space.", "Our own script averages the atoms' charges, and gives any maximum of the density on a bond between two like atoms of a non-metal or metalloid to those atoms.", "Electrons between the atoms, as in an electride, count as an atom's unless the density has a maximum there.", "The values leave out spin–orbit coupling.", "The remaining notes are on the crystal's structure and ground state.", "r²SCAN can give a metal moments that are too large, or that the real one lacks, and can choose the wrong order."], "caution": "The crystal's structure or ground state is in some doubt; see the notes after the results.", "structure": {"cell": {"a": 5.215, "b": 5.204, "c": 10.415}, "sites": [["Ti", "2i", 0.2587, 0, 0], ["Ti", "2j", 0.251, 0, 0.5], ["Ti", "2r", 0, 0.5, 0.1184], ["Ti", "2r", 0, 0.5, 0.3725], ["Ti", "4v", 0.5, 0.252, 0.2428], ["Ga", "1f", 0.5, 0.5, 0], ["Sn", "1h", 0.5, 0.5, 0.5], ["Sn", "2q", 0, 0, 0.2496]], "relaxed_in": "r²SCAN", "starting_structure": "a calculated one from the Alexandria database"}, "values": {"mean_charges_e": {"Ti": 0.6, "Ga": -1.75, "Sn": -1.81}, "charges_of_unlike_sites_e": {"Ti1": {"from": 0.54, "to": 0.63}, "Ti2": 0.59, "Ti3": 0.58, "Ti4": 0.63, "Ti5": 0.6}, "mean_basin_volumes_Å3": {"Ti": 14.4, "Ga": 24.1, "Sn": 28.4}}, "ground_state": {"method": "r²SCAN", "program": "our DFT code", "energy_above_hull_meV_per_atom": 17, "magnetic_order": "ferrimagnetic", "kind_of_order_is_decided_in_this_method": false}, "notes_on_the_results": {"notes": ["The remaining notes are on the crystal's structure and ground state.", "The magnetic order is undecided, since the lowest states are too close to rank with confidence.", "In its magnetic order, a distortion shifts atoms by up to 0.03 Å, which is averaged out in the structure that is given."]}, "run_times": {"this_property": ["Our DFT code, r²SCAN single point with Bader charges (32 atoms, 192 k-points, spin-polarised): 3.4 min on 16 vCPUs (AMD EPYC)."]}}